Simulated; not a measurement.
{"formula": "AuInO2", "space_group": "R-3m", "property": "band gap", "method": {"name": "HSE06, without phonons or spin–orbit coupling, but for the values that name the coupling", "program": "dft", "known_error": "In our tests on 31 oxides and halides of Zn, Cd, Ga, In, Ge, Sn or Sb, HSE06's gap was nearly always narrower than the measured one, by 0.55 eV on average."}, "notes": ["The change that spin–orbit coupling makes to the gap is from HSE06 made self-consistent with it.", "Coordinates of k are in the reciprocal axes of the conventional cell."], "values": {"band_gap_eV": 1.04, "gap_type": "indirect", "valence_top_at": "zone-boundary point k = (0, 0.5, 1)", "conduction_bottom_at": "Γ", "least_direct_gap_eV": 2.47, "least_direct_gap_at": "Γ", "band_gap_with_spin_orbit_eV": 0.95, "least_direct_gap_with_spin_orbit_eV": 2.27}, "structure": {"cell": {"a": 3.32, "c": 18.549}, "sites": [["Au", "3a", 0, 0, 0], ["In", "3b", 0, 0, 0.5], ["O", "6c", 0, 0, 0.1105]], "relaxed_in": "r²SCAN", "starting_structure": "a calculated one from the Open Quantum Materials Database"}, "ground_state": {"method": "r²SCAN", "program": "dft", "energy_above_hull_meV_per_atom": 26, "band_gap_eV": 0.27, "band_gap_with_spin_orbit_eV": 0.2, "magnetic_order": "none"}, "run_times": {"this_property": ["HSE06 single point with band energies (4 atoms, 256 k-points, bands at 1 k-point): 7 s on 16 vCPUs (AMD EPYC).", "HSE06 single point (4 atoms, 64 k-points): 5 s on 16 vCPUs (AMD EPYC).", "HSE06+SOC single point (4 atoms, 64 k-points): 11 s on 16 vCPUs (AMD EPYC).", "Together these used 6.1 vCPU-minutes."]}}